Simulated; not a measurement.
{"formula": "Ba3Pd4Bi2Sb2", "space_group": "P-3m1", "property": "Mössbauer parameters", "of": {"nucleus": "121Sb"}, "method": {"name": "r²SCAN+rVV10", "program": "dft", "known_error": "In our tests its isomer shifts missed 16 measured ones by 0.5 mm/s on average, and its quadrupole couplings missed 83 measured ones of various elements, three of them Sb's, by 10% in the median."}, "notes": ["The parameters are for atoms at rest. Velocities are for the γ ray of 37.13 keV. The coupling is eQVzz, for the ground level's tabulated quadrupole moment Q of −543 mb (Stone, IAEA, INDC(NDS)-0833, 2021).", "The isomer shift is against InSb, from the density at the nucleus by a straight line that is fitted to the measured shifts of 16 sites. In our tests that line put InSb itself at +0.47 mm/s, and not at zero. How well it ranks similar crystals hasn't been tested.", "Spin–orbit coupling is left out, which can move the gradients at and beside Bi and Sb. In our tests it moved some heavy elements' by next to nothing, and Bi's in Bi₂Se₃ by over half."], "values": {"sites": {"Sb": {"isomer_shift_mm_per_s": 1.4, "quadrupole_coupling_mm_per_s": 6.59, "Vzz_1e21_V_per_m2": -15.0, "asymmetry": 0, "Vzz_axis": "along c"}}}, "structure": {"cell": {"a": 4.607, "c": 17.605}, "sites": [["Ba", "1a", 0, 0, 0], ["Ba", "2c", 0, 0, 0.267], ["Pd", "2d", "1/3", "2/3", 0.1375], ["Pd", "2d", "1/3", "2/3", 0.5576], ["Bi", "2d", "1/3", "2/3", 0.4074], ["Sb", "2d", "1/3", "2/3", 0.8624]], "relaxed_in": "r²SCAN+rVV10", "starting_structure": "a calculated one from the Alexandria database"}, "ground_state": {"method": "r²SCAN+rVV10", "program": "dft", "energy_above_hull_meV_per_atom": 95, "magnetic_order": "none"}, "notes_on_the_results": {"notes": ["By Löwdin's projections, Sb's valence shell holds 1.50 s and 3.73 p electrons, of which the p orbital along the axis of Vzz holds 1.37 electrons, and the two across it 1.18 each on average. These counts move charge from anions to cations, so they compare only between sites with like neighbours, and to about 0.03 electron. In our tests an imbalance of under 0.2 electron followed the gradient poorly. In a few test crystals an s electron was worth about −19 mm/s of shift, and a p electron +1."]}, "run_times": {"this_property": ["r²SCAN+rVV10 single point with electric field gradients, 2 runs (11 atoms): 20 s (363 k-points) and 31 s (784 k-points) on 16 vCPUs (Intel Xeon).", "r²SCAN+rVV10 single point (11 atoms, 363 k-points): 11 s on 16 vCPUs (AMD EPYC).", "Together these used 17 vCPU-minutes."]}}